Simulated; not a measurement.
{"formula": "TiV2Si6", "space_group": "C222", "property": "relaxed structure and formation energy", "method": {"name": "r²SCAN", "program": "dft", "known_error": "On alloys and other crystals with few anions or none in our tests, it missed measured formation enthalpies by 0.05 eV per atom and volumes by 1.5% on average. Its competing phases and elements may have used any of our builds. Put on one zero, their energies agreed within 0.13 meV per atom in nine of ten, but about one magnetic run in fifty ended in another state."}, "notes": ["A learned potential took the relaxation's first steps, and DFT finished it. No distortion of lower symmetry was looked for, except any that an order of spins or orbitals brings, so the crystal may be unstable against one.", "The hull is built from a list of measured and predicted phases of these elements, in the same method. Most of those were relaxed by a learned potential and then loosely by DFT, which in a few left the potential's cell as it was.", "In our tests the cohesive energies of 22 transition metals missed by 0.4 eV per atom on average, and a compound carries its elements' errors in proportion.", "The states at the Fermi level are averaged over about 0.1 eV.", "A label such as Si1 counts that element's sites, in the structure's order.", "The formation energy is relative to ω-Ti (lower in r²SCAN than its usual form), bcc V and diamond Si.", "The TiSi₂ in the mixture lies 23 meV per atom below its usual form, which is in space group Fddd (COD 1532210).", "Our list of phases has no other structure of this formula, so none was compared."], "values": {"formation_energy_eV_per_atom": -0.479, "energy_above_hull_meV_per_atom": 13, "cohesive_energy_eV_per_atom": 5.15, "band_gap_eV": 0.0, "states_at_fermi_level_per_eV_per_atom": 0.32, "unenhanced_sommerfeld_coefficient_mJ_per_K2_per_mol_of_atoms": 0.76, "density_g_per_cm3": 4.53, "volume_Å3_per_atom": 12.96, "magnetic_order": "none", "dimensions_of_bonding": 3, "is_polar": false, "nearest_neighbours_Å": {"Si–Si": 2.47, "V–Si": 2.49, "Ti–Si": 2.54}, "neighbours": {"Ti": "10 Si (4 at 2.54, 4 at 2.63 and 2 at 2.70 Å) and 4 V at 3.13 Å", "V": "10 Si at 2.49 to 2.68 Å, 2 Ti at 3.13 Å and 2 V at 3.14 Å", "Si1": "5 Si (2 at 2.50, 1 at 2.53 and 2 at 2.71 Å), 2 V at 2.52 Å and 3 Ti (2 at 2.63 and 1 at 2.70 Å)", "Si2": "5 Si at 2.47 to 2.71 Å, 4 V at 2.49 to 2.68 Å and 1 Ti at 2.54 Å"}, "lowest_mixture_of_other_formulas": [{"formula": "VSi2", "space_group": "P6_222", "share_of_atoms": 0.667, "formation_energy_eV_per_atom": -0.464, "structure_is_from": "the Materials Project"}, {"formula": "TiSi2", "space_group": "Cmcm", "share_of_atoms": 0.333, "formation_energy_eV_per_atom": -0.547, "structure_is_from": "the Materials Project"}], "energy_above_that_mixture_meV_per_atom": 13}, "structure": {"cell": {"a": 4.602, "b": 7.939, "c": 6.386}, "sites": [["Ti", "2a", 0, 0, 0], ["V", "4k", 0.25, 0.25, 0.6677], ["Si", "4g", 0, 0.3405, 0], ["Si", "8l", 0.2438, 0.4163, 0.3371]], "relaxed_in": "r²SCAN", "before_relaxation": {"source": "a calculated one, made by putting other elements into a structure from the Materials Project or the Crystallography Open Database and relaxing it with the learned potential PET-OMat", "space_group": "C222", "cell": {"a": 4.646, "b": 8.008, "c": 6.405}, "sites": [["Ti", "2a", 0, 0, 0], ["V", "4k", 0.25, 0.25, 0.6682], ["Si", "4g", 0, 0.3402, 0], ["Si", "8l", 0.2445, 0.416, 0.3369]]}}, "notes_on_the_results": {"notes": ["No lower state came from starting with parallel or opposed spins."]}, "run_times": {"relaxation_and_ground_state": ["The learned potential PET-OMat, first guess at the structure, which DFT may not use (9 atoms): 8 s on 4 vCPUs (AMD EPYC).", "r²SCAN single point, 6 runs (9 atoms): from 8 s (288 k-points, light settings) to 20 s (768 k-points) on 4 vCPUs (AMD EPYC), summing to 87 s.", "r²SCAN single point, 5 runs (spin-polarised, light settings): from 10 s (9 atoms, 288 k-points) to 14 s (18 atoms, 144 k-points) on 16 vCPUs (AMD EPYC), summing to 60 s.", "r²SCAN relaxation (9 atoms, 320 k-points, 5 steps): 8 s on 16 vCPUs (AMD EPYC).", "r²SCAN single point with band energies (9 atoms, 360 k-points, bands at 301 k-points): 12 s on 16 vCPUs (AMD EPYC).", "Together these used 28 vCPU-minutes."]}}